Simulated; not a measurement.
{"step": "SiI3CH3* → CH3* + SiI3*", "face": "Mo₃Si(110)", "about": "Part of a network of reactions for the thermal atomic layer deposition of Mo3Si on itself. The slab was cut from the crystal at rev-vdW-DF2's lattice (a = 4.891 Å), and is 6.7 Å thick, with its lowest 44% of atoms held and Si outermost. In rev-vdW-DF2 it had the lowest surface energy of 15 endings of 5 low-index faces that aren't polar, each in its smallest cell, at chemical potentials midway between those of the film's equilibria with its two neighbouring solids. In rev-vdW-DF2's tests of this slab with Cl, CO and an adatom, a finer k-mesh than the energies' moved an energy of adsorption by up to 0.008 eV (0.5%), a wider cell (where the site was the same) by 0.005 eV (0.3%), and more held layers by 0.05 eV (3.1%), where the percentages are of those energies' mean size.", "method": "Plane-wave PAW DFT in our DFT code. rev-vdW-DF2 made the structures and vibrations, from starts that learned potentials proposed, and r²SCAN+rVV10, optB88-vdW and RPBE are single points on those structures. optB88-vdW is close kin to rev-vdW-DF2, so their agreement shows little, and RPBE has no dispersion, so it binds large fragments too weakly. A star marks what is adsorbed. Each fragment is alone in its cell on a clean face, where a film that grows is crowded and rough. Energies are electronic, with no zero-point energy unless they say so. The slab is Mo48Si24, with its lowest 32 atoms held, in a cell of 1.35 nm² by 25 Å, with a dipole correction. Its k-mesh is 2×2 shifted for structures and 3×3 shifted for energies, which are extrapolated from a Gaussian smearing of 0.2 eV. Each energy had a search for lower electronic states. rev-vdW-DF2's also tested for a magnet, and the other methods have spin only where it found one. Wavenumbers are with the slab held still, so by the reduced mass the stretch of a bond to one of its atoms is too low, by up to about half where that atom is much the lighter. Reactants and products are each at their lowest found, and apart, from runs that aren't among those timed here. For a metal complex that any cycle doses, a whole silane, H2, O2, O3 and N2O, that is only among the forms in which it lands from the gas. Free molecules and solids were relaxed in rev-vdW-DF2 too, in cells and meshes of their own, and each method has one cutoff for them and the slab. Atoms count as bonded within 1.22 times the sum of their covalent radii plus 0.1 Å, and hollows of different stacking aren't told apart.", "search": "The learned potential PET-MAD began 36 scans and 80 guesses with the bonds half made, and refined the lowest, which it also tried at 24 other places. Another learned potential climbed from 32 copies of the lowest tops. DFT tried 2 of the lowest paths, and a lower one may exist. Moves between sites and conformers are taken to be faster than the step. One calculator jumped between all these structures, which is the likely cause of any warning on its trajectory's energy.", "known_errors": ["Against 15 barriers of small molecules on Ru, Rh, Ir and NiAl, derived from measurements (three are those of functionals that match molecular beams, one of them RPBE), the mean absolute error was 0.41 eV (46% of the mean size) in rev-vdW-DF2, 0.50 (55%) in r²SCAN+rVV10, 0.35 (39%) in optB88-vdW and 0.16 (18%) in RPBE. On average rev-vdW-DF2 put the 7 from the gas 0.56 eV (77%) too low, the 5 splittings on the surface 0.29 eV (31%) too low and the 3 recombinations 0.28 eV (22%) too high. In rev-vdW-DF2, 29 differences between them of over 0.2 eV (0.87 on average) were 58% off, and 86% had the right sign. So rev-vdW-DF2 missed our pass mark (0.2 eV and 25%, with differences under 50% off and 85% right in sign). RPBE met it. Trends between faces are barely tested. No measured case had a halogen, a precursor or a large ligand, or was on Mo or a silicide.", "A random 162 steps were searched again on PET-MAD alone, about three times as hard and from another seed. In rev-vdW-DF2 its top was over 0.1 eV lower (about 14% of a typical barrier) in 24, and that much higher in 11. Only 10 of the lower ones were converged saddles that lead to the products, and those were at most 0.5 eV lower.", "As a test of the program alone, VASP made r²SCAN+rVV10 single points on the same structures for 1099 steps of smaller fragments without spin. Its barriers differed from our DFT code's by a mean 0.004 eV (0.6% of their mean size), and by at most 0.03."], "outcome": "The top is a saddle that was converged on DFT's forces, with a negative curvature along its mode. DFT relaxations from its two sides gave the structures before and after it. Those could stop at 0.05 eV/Å, so either may be a shelf and no true minimum.", "top_above_the_reactants_eV": {"rev-vdW-DF2": 1.56, "r²SCAN+rVV10": 1.85, "optB88-vdW": 1.62, "RPBE": 1.79, "range": "0.29 eV, 17% of their mean size (0.29 eV without RPBE)"}, "top_above_the_free_molecule_eV": {"rev-vdW-DF2": -0.6, "r²SCAN+rVV10": -0.24, "optB88-vdW": -0.56, "RPBE": 1.28, "range": "1.88 eV, 281% of their mean size (0.36 eV without RPBE)", "signs": "differ, but only by RPBE's"}, "reaction_energy_eV": {"rev-vdW-DF2": -0.06, "r²SCAN+rVV10": -0.01, "optB88-vdW": -0.05, "RPBE": -0.31, "range": "0.30 eV, 279% of their mean size (0.05 eV without RPBE)", "signs": "too near zero to tell"}, "rates": {"about": "By transition-state theory, at kT/h over the highest in free energy of the top and the two sides, with no tunnelling, diffusion or count of equivalent paths. Where two fragments meet, a constant is per site, and is to be multiplied by both coverages. The adsorbate's atoms vibrate harmonically on a rigid slab, with imaginary modes and those under 50 cm⁻¹ raised to that, which understates the entropy of what is loosely bound.", "°C": [200, 300, 400], "forward": {"rev-vdW-DF2_zero_point_change_to_the_top_eV": -0.04, "rev-vdW-DF2_prefactor_over_the_top_at_300_°C_per_s": "7.3e+12", "log10_rate_constant_per_s": {"rev-vdW-DF2": [-3.4, -0.5, 1.5], "r²SCAN+rVV10": [-6.5, -3.1, -0.7], "optB88-vdW": [-4.0, -1.0, 1.1], "RPBE": [-5.8, -2.5, -0.2], "range": [3.1, 2.6, 2.2], "range_without_RPBE": [3.1, 2.6, 2.2]}}, "backward": {"rev-vdW-DF2_zero_point_change_to_the_top_eV": -0.02, "rev-vdW-DF2_prefactor_over_the_top_at_300_°C_per_s": "1.1e+12", "log10_rate_constant_per_s": {"rev-vdW-DF2": [-5.1, -2.1, 0.0], "r²SCAN+rVV10": [-7.7, -4.2, -1.8], "optB88-vdW": [-5.7, -2.6, -0.4], "RPBE": [-10.2, -6.3, -3.6], "range": [5.1, 4.2, 3.6], "range_without_RPBE": [2.6, 2.1, 1.8]}}, "from_the_gas": {"about": "Of an ideal gas that is trapped at every collision, and then either leaves or takes this step, on 15 sites a nm².", "collisions_per_site_and_s_at_10_Pa": [3900.0, 3600.0, 3300.0], "log10_chance_per_collision": {"rev-vdW-DF2": [0.0, -0.1, -0.3], "r²SCAN+rVV10": [-2.4, -2.7, -2.8], "optB88-vdW": [0.0, -0.2, -0.6], "RPBE": [-18.5, -16.0, -14.2], "range": [18.5, 15.9, 13.9], "range_without_RPBE": [2.4, 2.6, 2.5]}}}, "in_rev-vdW-DF2": {"apart": {"SiI3CH3*": "Si to 1 Si; I to 1 Mo (×3)", "CH3*": "C to 1 Si", "SiI3*": "Si to 1 Mo; I to 1 Mo (×2)"}, "along_the_path": {"before": {"eV_against_the_top_on_the_structures_mesh": -1.5, "parting_C1–Si5_Å": 1.91, "bonded": "Si to 1 Si; I to 1 Mo (×3)"}, "top": {"eV_against_the_top_on_the_structures_mesh": 0.0, "parting_C1–Si5_Å": 2.27, "bonded": "C to 1 Si; Si to 1 Mo and 1 Si; I to 1 Mo (×3)"}, "after": {"eV_against_the_top_on_the_structures_mesh": -0.76, "parting_C1–Si5_Å": 3.66, "bonded": "C to 1 Si; Si to 1 Mo; I to 1 Mo (×2)"}}, "at_the_top": {"bonds_to_the_slab_Å": {"C1–Si(s)": [2.25], "Si5–Si(s)": [2.4], "Si5–Mo(s)": [2.84], "I6–Mo(s)": [3.07], "I7–Mo(s)": [2.88], "I8–Mo(s)": [2.88]}, "own_bonds_Å": {"C1–H2": 1.1, "C1–H3": 1.1, "C1–H4": 1.1, "C1–Si5": 2.27, "Si5–I6": 3.03, "Si5–I7": 2.84, "Si5–I8": 2.83}, "bader_charge_e": -0.92, "bader_charges_e": {"C1": -0.54, "H2": 0.04, "H3": 0.04, "H4": 0.04, "Si5": 0.54, "I6": -0.37, "I7": -0.34, "I8": -0.34}, "work_function_eV": {"clean": 4.7, "with_it": 4.81}, "d_band_centre_of_the_bonded_atoms_when_clean_eV": -0.28, "largest_move_of_a_slab_atom_Å": 0.18, "wavenumbers_cm-1": "161i 18 36 39 46 50 76 82 92 100 166 166 253 254 264 345 663 753 1169 1356 1372 2928 3004 3053", "structure_Å": "C1 0.00 0.00 2.08; H2 -0.11 -0.16 3.17; H3 1.07 -0.06 1.85; H4 -0.42 0.99 1.85; Si5 -1.31 -1.86 2.00; I6 -3.07 -4.31 2.24; I7 1.24 -3.04 2.39; I8 -3.27 0.15 2.39; Si(s) -0.52 -0.74 0.03; Mo(s) -2.16 -3.06 -0.42; Mo(s) 1.02 -2.83 -0.47; Mo(s) -3.01 0.01 -0.47"}}, "run_times": ["a search for a fragment's poses with the learned potential PET-MAD (80 atoms): 601 s on 16 vCPUs (AMD EPYC).", "a search for a step's saddles with the learned potential PET-MAD (80 atoms): 8,697 s on 16 vCPUs (Intel Xeon).", "rev-vdW-DF2 search for a saddle and its ends in our DFT code, with the learned potential PET-MAD choosing the steps, 2 runs (80 atoms): 361 to 722 s each on 16 vCPUs (AMD EPYC).", "rev-vdW-DF2 relaxation of a slab in our DFT code (72 atoms): 31 s on 16 vCPUs (AMD EPYC).", "rev-vdW-DF2 single point on a slab in our DFT code, with a search for lower electronic states, 3 runs (72 to 80 atoms): 15 to 944 s each on 16 vCPUs (AMD EPYC, Intel Xeon).", "r²SCAN+rVV10 single point on a slab in our DFT code, with a search for lower electronic states, 2 runs (72 to 80 atoms): 108 to 153 s each on 16 vCPUs (AMD EPYC).", "optB88-vdW single point on a slab in our DFT code, with a search for lower electronic states, 2 runs (72 to 80 atoms): 43 to 111 s each on 16 vCPUs (AMD EPYC, Intel Xeon).", "RPBE single point on a slab in our DFT code, with a search for lower electronic states, 2 runs (72 to 80 atoms): 35 to 66 s each on 16 vCPUs (AMD EPYC, Intel Xeon).", "searches for saddles and their ends with a learned potential, and not DFT (80 atoms): 34 s on one shared H100.", "rev-vdW-DF2 force constants of an adsorbate by finite differences in our DFT code, 2 runs (80 atoms): 708 to 1,005 s each on 16 vCPUs (AMD EPYC, Intel Xeon)."]}